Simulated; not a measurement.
{"formula": "MgMn2Pt9", "space_group": "P4/mmm", "property": "orbital make-up of the electronic states", "method": {"name": "r²SCAN, with Löwdin's projections of the states", "program": "our DFT code", "known_error": "In our tests on 61 crystals, our DFT code and VASP agreed within 0.05 eV on a centre and 1 point on a share nine times in ten, but another choice of orbitals often changes a share by 10 to 60% of itself, and typically moves a centre by 0.1 eV, or by 0.3 for an early metal's d and 0.7 for a metal's p."}, "notes": ["Our DFT code projects the states on free atoms' orbitals, made orthogonal by Löwdin's method, and our own script averages over energy, so counts and shares are approximate.", "A shell's centre is the mean energy of the middle 80% of its filled states, over all its element's atoms, and its marks are the means around their 10% and 90% points. Its count includes its share of the bonds, so a formally empty shell has one too.", "Energies are from the Fermi level, and states are counted down to −12 eV. A shell may have gaps between its marks, so its centre is a mean and needn't be a level. Weight in a distant band can pull a mark far out, and the centre too.", "Densities of states are of both spins, and are converged to about 5%, except beside narrow peaks and in dips. Those at the Fermi level are averaged over about 0.1 eV, so beside a steep edge they take in its tail.", "The rest of the states lies in shells that aren't named, such as most elements' outer s, or in no orbital, as between the atoms. Most metals' empty p shells aren't projected on, so their neighbours' counts and shares take in part of that weight.", "These states are calculated without spin–orbit coupling, which would split Pt 5d.", "The remaining notes are on the crystal's structure and ground state.", "r²SCAN can give a metal moments that are too large, or that the real one lacks, and can choose the wrong order."], "caution": "The crystal's structure or ground state is in some doubt; see the notes after the results.", "structure": {"cell": {"a": 3.916, "c": 11.744}, "sites": [["Mg", "1a", 0, 0, 0], ["Mn", "2g", 0, 0, 0.3339], ["Pt", "1c", 0.5, 0.5, 0], ["Pt", "2e", 0, 0.5, 0.5], ["Pt", "2h", 0.5, 0.5, 0.3337], ["Pt", "4i", 0, 0.5, 0.1684]], "relaxed_in": "r²SCAN", "starting_structure": "a calculated one from the Alexandria database"}, "values": {"filled_shells": {"Mn 3d": {"electrons_per_atom": 5.5, "centre_eV": -2.91, "lower_mark_eV": -5.3, "upper_mark_eV": -1.0}, "Pt 5d": {"electrons_per_atom": 9.0, "centre_eV": -3.43, "lower_mark_eV": -5.9, "upper_mark_eV": -1.0}}, "states_at_the_fermi_level_per_eV_per_atom": 0.77, "mean_states_per_eV_per_atom_in_ranges_from_the_fermi_level": {"−1.5 to 0 eV": 0.99, "−0.3 to 0 eV": 0.71, "0 to 0.3 eV": 0.71, "0 to 1.5 eV": 0.35}, "shares_at_the_fermi_level_percent": {"Pt 5d": 78, "Mn 3d": 6, "the rest": 16}, "states_at_the_fermi_level_per_eV_per_atom_of_its_element": {"Mn 3d": 0.27, "Pt 5d": 0.8}}, "ground_state": {"method": "r²SCAN", "program": "our DFT code", "energy_above_hull_meV_per_atom": 0, "magnetic_order": "antiferromagnetic", "kind_of_order_is_decided_in_this_method": false}, "notes_on_the_results": {"notes": ["Within 1.5 eV of the Fermi level the density of states, per eV and atom and averaged over about 0.1 eV, is highest (1.33) at the lower end of that range. Within 1.5 eV of the Fermi level it is lowest (0.10) at the upper end of that range.", "The remaining notes are on the crystal's structure and ground state.", "The magnetic order is undecided, since the lowest states are too close to rank with confidence."]}, "run_times": {"this_property": ["Our DFT code, r²SCAN single point with density of states (24 atoms, 243 k-points, 867-point k-mesh for the density of states, spin-polarised): 92 s on 16 vCPUs (AMD EPYC)."]}}